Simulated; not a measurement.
{"formula": "MnPt7", "space_group": "Fm-3m", "property": "surface energy and work function", "of": {"face": "(1 1 0)", "terminations": ["4 Pt, with MnPt3 at 1.39 Å beneath it as cut", "MnPt3, with 4 Pt at 1.39 Å beneath it as cut"]}, "method": {"name": "r²SCAN on a slab", "program": "dft", "known_error": "In our r²SCAN tests on four faces of Fe and Ni, work functions were 0.25 to 1.0 eV too low, and Fe's mean surface energy matched measurement; other magnets' are untested."}, "notes": ["The slab was started in the crystal's magnetic order, and no other was tried at the face.", "The surface stress is rough: in our test on one face of a metal, it went from 0.8 to 1.9 N/m with the mesh and the thickness.", "The moments are sizes, for each element's outermost atoms, however deep those lie. Each is within a sphere whose radius is about 0.4 of its atom's shortest bond, so a change in that bond at the face changes the value by that alone.", "The cut breaks 41.3 Pt–Pt (2.78 Å) and 13.8 Mn–Pt (2.78 Å) bonds per nm², for the two new faces together.", "The slab's two sides differ, so its energy and stress are their means, and any pair of numbers is in the order of the terminations.", "The slab is bare and stoichiometric. A learned potential (PET-OMat) chose its cut and starting positions, from which r²SCAN relaxed it, with its middle held. A reconstruction may have been missed, and no other thickness was tried.", "The values leave out spin–orbit coupling.", "The remaining notes are on the crystal's structure and ground state.", "r²SCAN can give a metal moments that are too large, or that the real one lacks, and can choose the wrong order."], "values": {"mean_surface_energy_J_per_m2": 2.09, "work_function_eV": [5.13, 4.84], "mean_tensile_surface_stress_averaged_over_directions_N_per_m": 2.2, "outer_atoms_move_out_from_slab_middle_A": [{"Pt": -0.11}, {"Mn": -0.01, "Pt": -0.15}], "moment_within_spheres_of_topmost_atoms_μB": [{"Mn": 4.12}, {"Mn": 4.32}], "their_moment_within_spheres_in_the_crystal_μB": [{"Mn": 4.2}, {"Mn": 4.2}]}, "structure": {"cell": {"a": 7.859}, "sites": [["Mn", "4a", 0, 0, 0], ["Pt", "4b", 0.5, 0.5, 0.5], ["Pt", "24d", 0, 0.25, 0.25]], "relaxed_in": "r²SCAN", "starting_structure": "a calculated one from the Open Quantum Materials Database", "slab": {"atoms": 32, "thickness_A": 11.1, "surface_cell": {"a": 5.56, "b": 7.84, "gamma": 90.0}}}, "ground_state": {"method": "r²SCAN", "program": "dft", "energy_above_hull_meV_per_atom": 0, "magnetic_order": "antiferromagnetic"}, "notes_on_the_results": {"notes": ["Another cut of this face gives 1.96 J/m²."]}, "run_times": {"this_property": ["The learned potential PET-OMat, first guess at the structure, which DFT may not use (16 atoms): 9 s on 4 vCPUs (AMD EPYC).", "The learned potential PET-OMat, screening and relaxations of candidate slabs, 3 runs (at most 96 atoms): from 33 s (1 face) to 2.0 min (7 faces) on 16 vCPUs, summing to 3.4 min.", "r²SCAN relaxation in a fixed cell (48 atoms, 28 k-points, spin-polarised, cell with vacuum, 4 steps): 2.5 min on 16 vCPUs (AMD EPYC).", "r²SCAN single point (48 atoms, 60 k-points, spin-polarised, cell with vacuum): 10 s on one H100 GPU.", "r²SCAN single point (16 atoms, 900 k-points, spin-polarised): 50 s on 16 vCPUs (AMD EPYC).", "r²SCAN relaxation in a fixed cell, 3 runs (32 atoms, spin-polarised, cell with vacuum): from 55 s (49 k-points, 5 steps) to 2.7 min (35 k-points, 6 steps) on 16 vCPUs (AMD EPYC), summing to 5.5 min.", "r²SCAN single point, 5 runs (spin-polarised): from 35 s (16 atoms, 900 k-points) to 2.9 min (32 atoms, 70 k-points, cell with vacuum) on 16 vCPUs (AMD EPYC), summing to 8.2 min.", "Together these used 5.5 vCPU-hours and 10 s of an H100.", "These runs were for 4 cuts of its faces together."]}}